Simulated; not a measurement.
{"material": "ScRe₂ on Si(111)", "family": "metallic compounds on silicon and germanium", "design": {"semiconductor": "Si", "face": "(111)", "contact": "ScRe2"}, "name": "ScRe₂ on Si(111)", "semiconductor": "Si", "semiconductor_face": "(111)", "contact": "ScRe2", "contact_structure": "relaxed from COD 1522214", "contact_space_group": "P6_3/mmc", "spin": "none, so any magnetic order is left out", "terminating_element": null, "segregated_element": null, "method": "Periodic cells of alternating semiconductor and contact, each with two interfaces and its own orientation of the contact, which takes the strain. The learned potential PET-MAD chose each cell's endings and arrangement. Our DFT code then relaxed all but the semiconductor's middle in r²SCAN (PAW, 480 eV). A barrier joins r²SCAN's Fermi level to the bulk's HSE06 band edges through the electrostatic potential in that middle, with spin–orbit coupling in the valence edge. It and the interface energy are means of the cell's two interfaces. The interface energy is against the bulk semiconductor and the strained contact, whose strain energy is the learned potential's, at the chemical potentials given, which are in the middle of any range that is left free, and against the pure element for any added atoms. That with no reservoir has each cell at the potentials that favour it least, of those that the two crystals allow. A relaxation has settled once its forces are under 0.12 eV/Å and the next step promises under 0.03 eV, or once they are under 0.35 eV/Å and two steps have gained under 0.03 eV.", "check_against_measurements": {"summary": "This method failed its comparison with measurements on such contacts. Against published barriers of 12 compound contacts on Si and Ge, half of them sputtered nitrides and most with one reading, it was 0.30 eV off (root mean square). The difference between two contacts was 0.36 eV off, which is worse than the 0.26 eV of predicting none, and had the right sign in only 7 of 18 pairs that differ by 0.2 eV or more. Three of the nitrides, including the worst miss, had an amorphous layer at the interface, which the calculation lacks, but it fails without them too. SiGe and interface energies are unchecked. So these values are this method's, and aren't known to be a real contact's.", "properties": {}}, "notes": ["every interface is clean and at 0 K; the search lets the outer 3 to 4 Å of each crystal mix, which for a reactive metal can take up most or all of the contact, as that may be only 11 Å thick", "the search is short and can miss the lowest arrangement, and the barriers have no image lowering or band bending", "the k-mesh is shifted to leave out the zone's centre, so states at a band's very edge aren't sampled; a negative barrier means that the Fermi level lies in the band, and its size is rough", "VASP supplied the band edges' small steps from the k-mesh to the true extrema, and the spin–orbit shift"], "caution": "Some of these results are doubtful; see the notes after them.", "electron_barrier_eV": 0.3, "hole_barrier_eV": 0.82, "hse06_band_gap_eV": 1.12, "interface_energy_J_per_m2": 0.19, "interface_energy_with_no_reservoir_J_per_m2": 0.58, "values_are": "means over the cells", "cells_without_a_result": 0, "barrier_standard_error_eV": 0.11, "barrier_standard_error_is": "from the difference between a cell's two interfaces", "chemical_potentials_against_the_elements_eV": {"Si": 0.0, "Sc": -0.59, "Re": -0.3}, "cells": [{"contact_face": "(10-10)", "contact_strains_percent": [2.9, -3.3], "area_angstrom2": 89.7, "formula": "Re42Sc27Si110", "electron_barrier_eV": 0.27, "hole_barrier_eV": 0.84, "interface_energy_J_per_m2": 0.18, "rough_electron_barriers_at_the_semiconductors_upper_and_lower_faces_from_the_field_in_its_middle_eV": [0.11, 0.44], "depth_of_the_deepest_atom_whose_bonding_differs_from_the_bulks_angstrom": 4.2, "k_mesh": [4, 4, 1], "largest_force_eV_per_angstrom": 0.09, "relaxation_settled": true, "thickest_mixed_layer_angstrom": 2.5, "contact_atoms": 69, "contact_atoms_over_3.6_angstrom_from_the_semiconductors": 38, "structure_from_the_learned_potential": {"lattice_angstrom": [[-1.923, 9.993, 0.0], [-7.693, -6.662, 0.0], [1.321, -1.833, 36.631]], "species": ["Re", "Re", "Re", "Re", "Sc", "Sc", "Sc", "Sc", "Re", "Re", "Sc", "Sc", "Sc", "Sc", "Re", "Re", "Si", "Si", "Re", "Re", "Si", "Si", "Si", "Si", "Si", "Si", "Si", "Si", "Si", "Si", "Si", "Si", "Sc", "Si", "Si", "Si", "Si", "Si", "Si", "Si", "Si", "Si", "Si", "Si", "Si", "Si", "Si", "Si", "Si", "Si", "Si", "Si", "Si", "Si", "Si", "Si", "Si", "Si", "Si", "Si", "Si", "Si", "Si", "Si", "Si", "Si", "Si", "Si", "Si", "Si", "Si", "Si", "Si", "Si", "Si", "Si", "Si", "Si", "Si", "Si", "Si", "Si", "Si", "Si", "Si", "Si", "Si", "Si", "Si", "Si", "Si", "Si", "Si", "Si", "Si", "Si", "Si", "Si", "Si", "Si", "Si", "Si", "Si", "Si", "Si", "Si", "Si", "Si", "Si", "Si", "Si", "Si", "Si", "Si", "Si", "Si", "Si", "Sc", "Si", "Sc", "Si", "Si", "Si", "Si", "Si", "Si", "Si", "Si", "Si", "Si", "Si", "Re", "Re", "Re", "Re", "Re", "Re", "Sc", "Sc", "Sc", "Sc", "Re", "Re", "Sc", "Sc", "Sc", "Sc", "Re", "Re", "Re", "Re", "Re", "Re", "Re", "Re", "Re", "Re", "Re", "Re", "Sc", "Sc", "Sc", "Sc", "Re", "Re", "Re", "Re", "Sc", "Sc", "Sc", "Sc", "Re", "Re", "Re", "Re", "Re", "Re", "Re", "Re"], "cartesian_positions_angstrom": [[-4.487, 6.048, -15.124], [-2.628, 7.649, -15.128], [-8.347, 2.711, -15.078], [-6.512, 4.298, -15.05], [-3.438, -1.048, -14.56], [-7.264, -4.396, -14.508], [-5.637, 1.466, -14.499], [-1.746, 4.775, -14.497], [-6.502, -1.511, -14.572], [-2.632, 1.875, -14.546], [-0.842, -0.157, -13.018], [-4.698, -3.525, -12.964], [-4.394, 3.926, -12.906], [-8.332, 0.634, -12.775], [-3.603, 6.79, -12.776], [-7.391, 3.555, -12.658], [-5.424, -0.621, -12.7], [-1.539, 2.686, -12.522], [-3.624, 1.092, -12.226], [-7.292, -2.202, -12.079], [-3.048, -1.327, -11.82], [-2.053, 5.055, -11.743], [-6.003, 1.694, -11.716], [-7.029, -4.689, -11.71], [-4.972, 6.163, -10.716], [-2.908, 8.002, -10.715], [-8.936, 3.075, -10.692], [-5.892, 3.944, -10.589], [-3.162, 3.168, -10.615], [-6.953, -0.292, -10.484], [-5.398, -2.591, -10.468], [-4.524, -0.226, -10.228], [-1.867, 0.753, -10.129], [-3.916, 6.664, -8.464], [-2.029, 3.296, -8.389], [-5.8, 3.373, -8.299], [-9.435, 3.266, -8.319], [-7.667, -0.034, -8.252], [-5.766, -3.267, -8.238], [-3.83, 0.001, -8.028], [-1.942, 7.718, -7.521], [-3.876, 4.462, -7.491], [-7.749, -2.253, -7.508], [-7.661, 4.502, -7.449], [-5.795, 1.156, -7.434], [-1.829, 1.117, -7.449], [-3.825, -2.25, -7.408], [-7.693, -2.221, -5.104], [-1.923, 7.773, -5.104], [-5.77, 1.11, -5.104], [-7.693, 4.442, -5.104], [-1.923, 1.11, -5.104], [-3.846, 4.442, -5.104], [-3.846, -2.221, -5.104], [-5.77, -1.11, -4.318], [-7.693, 2.221, -4.318], [-3.846, 2.221, -4.318], [-5.77, 5.552, -4.318], [-7.693, -4.442, -4.318], [-1.923, 5.552, -4.318], [-1.923, -1.11, -4.318], [-5.77, -1.11, -1.963], [-7.693, 2.221, -1.963], [-3.846, 2.221, -1.963], [-5.77, 5.552, -1.963], [-7.693, -4.442, -1.963], [-1.923, 5.552, -1.963], [-1.923, -1.11, -1.963], [-3.846, 0.0, -1.178], [-5.77, 3.331, -1.178], [-1.923, 3.331, -1.178], [-3.846, 6.662, -1.178], [-5.77, -3.331, -1.178], [-7.693, 0.0, -1.178], [-1.923, 9.993, -1.178], [-3.846, 0.0, 1.178], [-5.77, 3.331, 1.178], [-1.923, 3.331, 1.178], [-3.846, 6.662, 1.178], [-5.77, -3.331, 1.178], [-7.693, 0.0, 1.178], [-1.923, 9.993, 1.178], [-1.923, 1.11, 1.963], [-3.846, 4.442, 1.963], [-7.693, -2.221, 1.963], [-1.923, 7.773, 1.963], [-3.846, -2.221, 1.963], [-5.77, 1.11, 1.963], [-7.693, 4.442, 1.963], [-1.923, 1.11, 4.318], [-3.846, 4.442, 4.318], [-7.693, -2.221, 4.318], [-1.923, 7.773, 4.318], [-3.846, -2.221, 4.318], [-5.77, 1.11, 4.318], [-7.693, 4.442, 4.318], [-7.693, -4.442, 5.104], [-1.923, 5.552, 5.104], [-5.77, -1.11, 5.104], [-7.693, 2.221, 5.104], [-1.923, -1.11, 5.104], [-3.846, 2.221, 5.104], [-5.77, 5.552, 5.104], [-0.698, -0.365, 7.213], [-7.99, 2.038, 7.344], [-2.141, 5.444, 7.388], [-7.976, -4.644, 7.448], [-5.958, 5.428, 7.517], [-5.932, -1.343, 7.51], [-4.061, 2.158, 7.525], [-7.89, -0.177, 8.049], [-6.106, 3.196, 8.247], [-2.101, 3.291, 8.32], [-6.015, -3.646, 8.421], [-4.006, 6.41, 8.484], [-4.29, 0.025, 8.525], [-2.212, -1.194, 8.785], [-9.168, 2.952, 9.788], [-8.601, 0.31, 10.167], [-4.307, -2.448, 10.366], [-6.554, 3.158, 10.553], [-1.678, 3.664, 10.635], [-5.056, 0.399, 10.748], [-3.414, 6.141, 10.782], [-6.013, -4.552, 10.85], [-0.69, 1.534, 10.936], [-2.1, -1.227, 11.129], [-5.573, 5.02, 11.919], [-6.49, -1.506, 11.925], [-2.838, 1.722, 11.98], [-1.824, 8.208, 12.095], [-7.111, 0.938, 12.119], [-1.267, 5.727, 12.229], [-5.115, 2.505, 12.378], [-3.272, 4.181, 12.422], [-1.221, 0.095, 12.99], [-5.184, -3.355, 12.979], [-7.923, 3.699, 13.08], [-4.195, -0.45, 13.14], [-8.125, -3.62, 13.144], [-4.089, 7.044, 13.24], [-6.103, 1.682, 14.601], [-2.241, 4.995, 14.667], [-6.937, -1.181, 14.611], [-5.277, 4.564, 14.669], [-9.074, 1.217, 14.688], [-3.087, 2.111, 14.7], [-6.054, -4.117, 15.267], [-0.36, 0.823, 15.288], [-4.224, -2.518, 15.329], [-2.209, -0.788, 15.379], [-7.547, 3.339, 16.087], [-3.685, 6.666, 16.127], [-0.785, 3.347, 16.109], [-4.665, 0.033, 16.09], [-1.244, 5.863, 16.956], [-5.105, 2.545, 16.961], [-7.087, 0.824, 16.948], [-3.249, 4.144, 16.968], [-5.974, 5.421, 17.622], [-2.124, 8.756, 17.629], [-6.216, -2.053, 17.618], [-2.377, 1.269, 17.64], [-7.058, -4.986, 17.632], [-3.22, -1.647, 17.662], [-8.018, 0.018, 19.124], [-4.18, 3.344, 19.154], [-3.325, 6.261, 19.161], [-7.176, 2.915, 19.176], [-1.154, 3.763, 19.171], [-5.026, 0.432, 19.188], [-6.126, -4.188, 19.809], [-2.283, -0.834, 19.823], [-0.29, 0.874, 19.827], [-4.136, -2.45, 19.805], [-1.748, 8.33, 20.686], [-5.587, 4.974, 20.678], [-2.756, 1.718, 20.709], [-6.599, -1.633, 20.715]]}, "structure_relaxed_in_r2scan": {"lattice_angstrom": [[-1.923, 9.993, 0.0], [-7.693, -6.662, 0.0], [1.417, -1.827, 36.756]], "species": ["Re", "Re", "Re", "Re", "Sc", "Sc", "Sc", "Sc", "Re", "Re", "Sc", "Sc", "Sc", "Sc", "Re", "Re", "Si", "Si", "Re", "Re", "Si", "Si", "Si", "Si", "Si", "Si", "Si", "Si", "Si", "Si", "Si", "Si", "Sc", "Si", "Si", "Si", "Si", "Si", "Si", "Si", "Si", "Si", "Si", "Si", "Si", "Si", "Si", "Si", "Si", "Si", "Si", "Si", "Si", "Si", "Si", "Si", "Si", "Si", "Si", "Si", "Si", "Si", "Si", "Si", "Si", "Si", "Si", "Si", "Si", "Si", "Si", "Si", "Si", "Si", "Si", "Si", "Si", "Si", "Si", "Si", "Si", "Si", "Si", "Si", "Si", "Si", "Si", "Si", "Si", "Si", "Si", "Si", "Si", "Si", "Si", "Si", "Si", "Si", "Si", "Si", "Si", "Si", "Si", "Si", "Si", "Si", "Si", "Si", "Si", "Si", "Si", "Si", "Si", "Si", "Si", "Si", "Si", "Sc", "Si", "Sc", "Si", "Si", "Si", "Si", "Si", "Si", "Si", "Si", "Si", "Si", "Si", "Re", "Re", "Re", "Re", "Re", "Re", "Sc", "Sc", "Sc", "Sc", "Re", "Re", "Sc", "Sc", "Sc", "Sc", "Re", "Re", "Re", "Re", "Re", "Re", "Re", "Re", "Re", "Re", "Re", "Re", "Sc", "Sc", "Sc", "Sc", "Re", "Re", "Re", "Re", "Sc", "Sc", "Sc", "Sc", "Re", "Re", "Re", "Re", "Re", "Re", "Re", "Re"], "cartesian_positions_angstrom": [[-4.574, 5.997, -15.177], [-2.73, 7.605, -15.141], [-8.424, 2.678, -15.107], [-6.598, 4.273, -15.123], [-3.534, -1.114, -14.606], [-7.386, -4.448, -14.588], [-5.734, 1.395, -14.53], [-1.876, 4.716, -14.547], [-6.624, -1.572, -14.503], [-2.729, 1.817, -14.507], [-0.858, -0.2, -13.051], [-4.743, -3.577, -13.035], [-4.511, 3.931, -12.97], [-8.444, 0.629, -12.787], [-3.676, 6.776, -12.752], [-7.45, 3.541, -12.645], [-5.451, -0.675, -12.686], [-1.605, 2.627, -12.503], [-3.695, 1.066, -12.211], [-7.379, -2.233, -12.089], [-3.065, -1.333, -11.804], [-2.144, 5.016, -11.747], [-6.068, 1.675, -11.722], [-7.099, -4.702, -11.77], [-5.098, 6.092, -10.745], [-2.946, 7.982, -10.686], [-8.979, 3.058, -10.705], [-5.872, 3.853, -10.538], [-3.324, 3.145, -10.615], [-7.016, -0.344, -10.49], [-5.436, -2.679, -10.49], [-4.566, -0.308, -10.238], [-1.902, 0.752, -10.158], [-3.894, 6.715, -8.533], [-2.065, 3.3, -8.41], [-5.813, 3.369, -8.244], [-9.464, 3.269, -8.323], [-7.69, -0.03, -8.24], [-5.771, -3.276, -8.233], [-3.862, -0.024, -8.038], [-1.959, 7.727, -7.495], [-3.884, 4.495, -7.495], [-7.757, -2.259, -7.512], [-7.686, 4.491, -7.441], [-5.808, 1.142, -7.428], [-1.86, 1.117, -7.455], [-3.816, -2.268, -7.414], [-7.693, -2.221, -5.104], [-1.923, 7.773, -5.104], [-5.77, 1.11, -5.104], [-7.693, 4.442, -5.104], [-1.923, 1.11, -5.104], [-3.846, 4.442, -5.104], [-3.846, -2.221, -5.104], [-5.77, -1.11, -4.318], [-7.693, 2.221, -4.318], [-3.846, 2.221, -4.318], [-5.77, 5.552, -4.318], [-7.693, -4.442, -4.318], [-1.923, 5.552, -4.318], [-1.923, -1.11, -4.318], [-5.77, -1.11, -1.963], [-7.693, 2.221, -1.963], [-3.846, 2.221, -1.963], [-5.77, 5.552, -1.963], [-7.693, -4.442, -1.963], [-1.923, 5.552, -1.963], [-1.923, -1.11, -1.963], [-3.846, 0.0, -1.178], [-5.77, 3.331, -1.178], [-1.923, 3.331, -1.178], [-3.846, 6.662, -1.178], [-5.77, -3.331, -1.178], [-7.693, 0.0, -1.178], [-1.923, 9.993, -1.178], [-3.846, 0.0, 1.178], [-5.77, 3.331, 1.178], [-1.923, 3.331, 1.178], [-3.846, 6.662, 1.178], [-5.77, -3.331, 1.178], [-7.693, 0.0, 1.178], [-1.923, 9.993, 1.178], [-1.923, 1.11, 1.963], [-3.846, 4.442, 1.963], [-7.693, -2.221, 1.963], [-1.923, 7.773, 1.963], [-3.846, -2.221, 1.963], [-5.77, 1.11, 1.963], [-7.693, 4.442, 1.963], [-1.923, 1.11, 4.318], [-3.846, 4.442, 4.318], [-7.693, -2.221, 4.318], [-1.923, 7.773, 4.318], [-3.846, -2.221, 4.318], [-5.77, 1.11, 4.318], [-7.693, 4.442, 4.318], [-7.693, -4.442, 5.104], [-1.923, 5.552, 5.104], [-5.77, -1.11, 5.104], [-7.693, 2.221, 5.104], [-1.923, -1.11, 5.104], [-3.846, 2.221, 5.104], [-5.77, 5.552, 5.104], [-0.694, -0.368, 7.186], [-7.965, 2.061, 7.349], [-2.122, 5.453, 7.393], [-7.954, -4.626, 7.453], [-5.94, 5.44, 7.52], [-5.935, -1.342, 7.498], [-4.046, 2.161, 7.533], [-7.88, -0.153, 8.086], [-6.089, 3.207, 8.263], [-2.082, 3.294, 8.329], [-6.003, -3.627, 8.417], [-3.973, 6.416, 8.495], [-4.298, 0.025, 8.551], [-2.224, -1.188, 8.793], [-9.238, 2.921, 9.764], [-8.552, 0.309, 10.228], [-4.251, -2.557, 10.442], [-6.616, 3.12, 10.572], [-1.677, 3.624, 10.661], [-5.033, 0.397, 10.794], [-3.385, 6.048, 10.802], [-5.975, -4.616, 10.874], [-0.695, 1.497, 10.953], [-2.116, -1.256, 11.153], [-5.589, 4.968, 11.899], [-6.505, -1.616, 11.954], [-2.898, 1.658, 11.931], [-1.788, 8.177, 12.111], [-7.096, 0.816, 12.244], [-1.253, 5.681, 12.291], [-5.156, 2.464, 12.395], [-3.283, 4.116, 12.416], [-1.226, 0.045, 12.982], [-5.211, -3.42, 13.014], [-7.922, 3.672, 13.176], [-4.195, -0.535, 13.175], [-8.133, -3.709, 13.213], [-4.125, 7.011, 13.264], [-6.109, 1.619, 14.613], [-2.269, 4.961, 14.636], [-6.952, -1.24, 14.687], [-5.277, 4.512, 14.74], [-9.08, 1.164, 14.76], [-3.11, 2.06, 14.726], [-6.074, -4.179, 15.354], [-0.375, 0.773, 15.357], [-4.226, -2.564, 15.376], [-2.218, -0.847, 15.385], [-7.557, 3.288, 16.136], [-3.698, 6.636, 16.158], [-0.813, 3.3, 16.144], [-4.662, -0.045, 16.132], [-1.268, 5.809, 16.99], [-5.125, 2.475, 16.988], [-7.081, 0.769, 16.995], [-3.244, 4.104, 16.993], [-5.994, 5.389, 17.685], [-2.139, 8.724, 17.693], [-6.216, -2.119, 17.682], [-2.374, 1.207, 17.687], [-7.068, -5.034, 17.722], [-3.228, -1.704, 17.735], [-8.02, -0.028, 19.207], [-4.185, 3.299, 19.198], [-3.33, 6.216, 19.233], [-7.18, 2.873, 19.247], [-1.167, 3.727, 19.245], [-5.028, 0.387, 19.266], [-6.116, -4.189, 19.937], [-2.27, -0.868, 19.946], [-0.315, 0.827, 19.924], [-4.162, -2.502, 19.936], [-1.74, 8.266, 20.774], [-5.588, 4.932, 20.759], [-2.768, 1.68, 20.787], [-6.624, -1.656, 20.816]]}}, {"contact_face": "(0001)", "contact_strains_percent": [-3.3, -3.3], "area_angstrom2": 89.7, "formula": "Re52Sc35Si106", "electron_barrier_eV": 0.32, "hole_barrier_eV": 0.8, "interface_energy_J_per_m2": 0.2, "rough_electron_barriers_at_the_semiconductors_upper_and_lower_faces_from_the_field_in_its_middle_eV": [0.17, 0.48], "depth_of_the_deepest_atom_whose_bonding_differs_from_the_bulks_angstrom": 4.0, "k_mesh": [4, 4, 1], "largest_force_eV_per_angstrom": 0.08, "relaxation_settled": true, "thickest_mixed_layer_angstrom": 1.0, "contact_atoms": 87, "contact_atoms_over_3.6_angstrom_from_the_semiconductors": 60, "structure_from_the_learned_potential": {"lattice_angstrom": [[-1.923, 9.993, 0.0], [-7.693, -6.662, 0.0], [2.02, 6.633, 38.895]], "species": ["Re", "Re", "Re", "Re", "Re", "Re", "Re", "Re", "Re", "Re", "Re", "Re", "Sc", "Sc", "Sc", "Sc", "Re", "Re", "Re", "Re", "Sc", "Sc", "Sc", "Sc", "Si", "Si", "Si", "Si", "Si", "Si", "Si", "Si", "Si", "Si", "Sc", "Si", "Si", "Si", "Si", "Si", "Si", "Si", "Si", "Si", "Si", "Si", "Si", "Si", "Si", "Si", "Si", "Si", "Si", "Si", "Si", "Si", "Si", "Si", "Si", "Si", "Si", "Si", "Si", "Si", "Si", "Si", "Si", "Si", "Si", "Si", "Si", "Si", "Si", "Si", "Si", "Si", "Si", "Si", "Si", "Si", "Si", "Si", "Si", "Si", "Si", "Si", "Si", "Si", "Si", "Si", "Si", "Si", "Si", "Si", "Si", "Si", "Si", "Si", "Si", "Si", "Si", "Si", "Si", "Si", "Si", "Si", "Si", "Si", "Si", "Si", "Si", "Si", "Si", "Si", "Si", "Si", "Si", "Si", "Si", "Si", "Si", "Sc", "Sc", "Si", "Si", "Si", "Si", "Si", "Si", "Si", "Si", "Si", "Si", "Sc", "Sc", "Sc", "Sc", "Re", "Re", "Re", "Re", "Sc", "Sc", "Sc", "Sc", "Re", "Re", "Re", "Re", "Re", "Re", "Re", "Re", "Re", "Re", "Re", "Re", "Sc", "Sc", "Sc", "Sc", "Re", "Re", "Re", "Re", "Sc", "Sc", "Sc", "Sc", "Re", "Re", "Re", "Re", "Re", "Re", "Re", "Re", "Re", "Re", "Re", "Re", "Sc", "Sc", "Sc", "Sc", "Re", "Re", "Re", "Re", "Sc", "Sc", "Sc", "Sc"], "cartesian_positions_angstrom": [[-5.39, -1.936, -15.08], [-7.288, -3.545, -15.073], [-3.379, -0.218, -15.004], [-6.841, 5.603, -15.018], [-2.059, 3.979, -14.995], [-1.536, 1.403, -14.996], [-5.886, 0.653, -14.969], [-4.386, 4.778, -14.943], [-6.353, 3.071, -14.924], [-2.965, 8.958, -14.904], [-2.51, 6.405, -14.902], [-8.228, 1.443, -14.893], [-4.882, 7.282, -13.398], [-7.792, -1.034, -13.383], [-3.936, 2.277, -13.376], [-8.735, 3.93, -13.316], [-4.817, -0.454, -12.853], [-1.158, 2.868, -12.786], [-5.857, 4.477, -12.674], [-2.026, 7.777, -12.479], [-5.921, -3.255, -12.586], [-2.014, 0.077, -12.191], [-6.814, 1.723, -12.177], [-3.018, 5.047, -12.125], [-5.634, 6.259, -11.031], [-7.71, -4.865, -10.983], [-6.221, -0.847, -10.991], [-8.228, -2.407, -10.921], [-9.198, 2.735, -10.722], [-4.294, 0.749, -10.718], [-4.93, 3.21, -10.723], [-3.696, 7.51, -10.669], [-2.502, 2.577, -10.671], [-8.513, -0.059, -10.648], [-7.302, 4.458, -10.083], [-6.005, -2.927, -10.012], [-3.904, 0.042, -8.398], [-3.806, 6.76, -8.37], [-9.581, 3.231, -8.356], [-1.955, 3.231, -8.363], [-7.796, -0.021, -8.323], [-5.593, 3.274, -8.283], [-5.758, -3.374, -7.838], [-1.921, 1.044, -7.511], [-3.771, 4.5, -7.5], [-7.784, -2.251, -7.46], [-5.81, 1.07, -7.49], [-3.793, -2.162, -7.477], [-1.927, 7.76, -7.407], [-7.638, 4.3, -7.419], [-7.693, -2.221, -5.104], [-1.923, 7.773, -5.104], [-5.77, 1.11, -5.104], [-7.693, 4.442, -5.104], [-1.923, 1.11, -5.104], [-3.846, 4.442, -5.104], [-3.846, -2.221, -5.104], [-5.77, -1.11, -4.318], [-7.693, 2.221, -4.318], [-3.846, 2.221, -4.318], [-5.77, 5.552, -4.318], [-7.693, -4.442, -4.318], [-1.923, 5.552, -4.318], [-1.923, -1.11, -4.318], [-5.77, -1.11, -1.963], [-7.693, 2.221, -1.963], [-3.846, 2.221, -1.963], [-5.77, 5.552, -1.963], [-7.693, -4.442, -1.963], [-1.923, 5.552, -1.963], [-1.923, -1.11, -1.963], [-3.846, 0.0, -1.178], [-5.77, 3.331, -1.178], [-1.923, 3.331, -1.178], [-3.846, 6.662, -1.178], [-5.77, -3.331, -1.178], [-7.693, 0.0, -1.178], [-1.923, 9.993, -1.178], [-3.846, 0.0, 1.178], [-5.77, 3.331, 1.178], [-1.923, 3.331, 1.178], [-3.846, 6.662, 1.178], [-5.77, -3.331, 1.178], [-7.693, 0.0, 1.178], [-1.923, 9.993, 1.178], [-1.923, 1.11, 1.963], [-3.846, 4.442, 1.963], [-7.693, -2.221, 1.963], [-1.923, 7.773, 1.963], [-3.846, -2.221, 1.963], [-5.77, 1.11, 1.963], [-7.693, 4.442, 1.963], [-1.923, 1.11, 4.318], [-3.846, 4.442, 4.318], [-7.693, -2.221, 4.318], [-1.923, 7.773, 4.318], [-3.846, -2.221, 4.318], [-5.77, 1.11, 4.318], [-7.693, 4.442, 4.318], [-7.693, -4.442, 5.104], [-1.923, 5.552, 5.104], [-5.77, -1.11, 5.104], [-7.693, 2.221, 5.104], [-1.923, -1.11, 5.104], [-3.846, 2.221, 5.104], [-5.77, 5.552, 5.104], [-2.0, 5.407, 7.422], [-5.639, -1.134, 7.426], [-5.768, 5.538, 7.441], [-1.946, -1.184, 7.485], [-7.634, -4.447, 7.489], [-3.919, 2.271, 7.495], [-7.772, 2.291, 7.472], [-7.7, -0.051, 7.847], [-0.137, 0.014, 8.323], [-1.904, 3.148, 8.327], [-3.737, 0.098, 8.329], [-5.87, 3.384, 8.388], [-3.872, 6.557, 8.391], [-5.687, -3.323, 8.397], [-7.78, 0.778, 9.945], [-1.758, 5.323, 10.081], [-5.695, -0.9, 10.085], [-0.768, 0.016, 10.673], [-6.169, 4.167, 10.708], [-4.35, 5.882, 10.761], [-3.586, 0.643, 10.771], [-4.832, -3.404, 10.767], [-1.508, 2.72, 10.775], [-2.292, 7.678, 11.014], [-5.756, 1.555, 11.043], [-7.366, -2.566, 11.061], [-8.153, 2.696, 11.089], [-2.927, -1.679, 12.235], [-3.832, 3.405, 12.235], [-6.716, -4.967, 12.314], [-7.695, 0.004, 12.528], [-1.956, 1.1, 12.532], [-2.923, 6.159, 12.755], [-5.74, -2.275, 12.789], [-6.595, 2.883, 12.845], [-4.799, 0.518, 13.414], [-1.015, 3.916, 13.421], [-5.751, 5.578, 13.446], [-1.9, 8.932, 13.456], [-2.4, -0.292, 14.955], [-0.444, 1.424, 14.965], [-2.898, 2.252, 14.966], [-3.368, 4.701, 15.005], [-4.266, -1.923, 15.01], [-3.853, 7.272, 15.018], [-6.261, -3.618, 15.038], [-1.402, 6.419, 15.06], [-5.225, 3.08, 15.063], [-6.736, -1.073, 15.065], [-7.704, 3.962, 15.079], [-7.203, 1.378, 15.102], [-4.775, 0.566, 16.707], [-5.751, 5.585, 16.719], [-0.96, 3.897, 16.7], [-1.917, 8.92, 16.712], [-6.714, 2.797, 17.29], [-5.762, -2.198, 17.263], [-2.866, 6.139, 17.251], [-1.91, 1.131, 17.216], [-3.829, 3.354, 17.792], [-2.874, -1.642, 17.799], [-7.678, 0.018, 17.83], [-6.722, -4.966, 17.809], [-5.718, 1.643, 19.469], [-4.771, -3.329, 19.487], [-1.879, 4.983, 19.465], [-0.931, -0.003, 19.465], [-3.388, 0.841, 19.46], [-4.354, 5.853, 19.468], [-7.241, -2.487, 19.495], [-8.217, 2.514, 19.483], [-5.258, -0.781, 19.495], [-6.223, 4.239, 19.472], [-1.415, 2.558, 19.461], [-2.386, 7.555, 19.483], [-3.829, 3.356, 21.108], [-2.872, -1.635, 21.157], [-7.679, 0.024, 21.15], [-6.727, -4.968, 21.155], [-6.721, 2.806, 21.652], [-5.755, -2.193, 21.732], [-2.872, 6.139, 21.69], [-1.92, 1.136, 21.69], [-4.8, 0.561, 22.254], [-5.77, 5.599, 22.238], [-0.932, 3.904, 22.238], [-1.922, 8.916, 22.239]]}, "structure_relaxed_in_r2scan": {"lattice_angstrom": [[-1.923, 9.993, 0.0], [-7.693, -6.662, 0.0], [1.992, 6.685, 38.867]], "species": ["Re", "Re", "Re", "Re", "Re", "Re", "Re", "Re", "Re", "Re", "Re", "Re", "Sc", "Sc", "Sc", "Sc", "Re", "Re", "Re", "Re", "Sc", "Sc", "Sc", "Sc", "Si", "Si", "Si", "Si", "Si", "Si", "Si", "Si", "Si", "Si", "Sc", "Si", "Si", "Si", "Si", "Si", "Si", "Si", "Si", "Si", "Si", "Si", "Si", "Si", "Si", "Si", "Si", "Si", "Si", "Si", "Si", "Si", "Si", "Si", "Si", "Si", "Si", "Si", "Si", "Si", "Si", "Si", "Si", "Si", "Si", "Si", "Si", "Si", "Si", "Si", "Si", "Si", "Si", "Si", "Si", "Si", "Si", "Si", "Si", "Si", "Si", "Si", "Si", "Si", "Si", "Si", "Si", "Si", "Si", "Si", "Si", "Si", "Si", "Si", "Si", "Si", "Si", "Si", "Si", "Si", "Si", "Si", "Si", "Si", "Si", "Si", "Si", "Si", "Si", "Si", "Si", "Si", "Si", "Si", "Si", "Si", "Si", "Sc", "Sc", "Si", "Si", "Si", "Si", "Si", "Si", "Si", "Si", "Si", "Si", "Sc", "Sc", "Sc", "Sc", "Re", "Re", "Re", "Re", "Sc", "Sc", "Sc", "Sc", "Re", "Re", "Re", "Re", "Re", "Re", "Re", "Re", "Re", "Re", "Re", "Re", "Sc", "Sc", "Sc", "Sc", "Re", "Re", "Re", "Re", "Sc", "Sc", "Sc", "Sc", "Re", "Re", "Re", "Re", "Re", "Re", "Re", "Re", "Re", "Re", "Re", "Re", "Sc", "Sc", "Sc", "Sc", "Re", "Re", "Re", "Re", "Sc", "Sc", "Sc", "Sc"], "cartesian_positions_angstrom": [[-5.349, -1.979, -15.076], [-7.264, -3.608, -15.049], [-3.367, -0.275, -15.03], [-6.805, 5.565, -15.035], [-2.022, 3.921, -15.04], [-1.502, 1.359, -15.026], [-5.851, 0.566, -15.018], [-4.361, 4.734, -15.025], [-6.325, 3.022, -14.992], [-2.928, 8.896, -14.916], [-2.469, 6.379, -14.945], [-8.218, 1.383, -14.927], [-4.829, 7.235, -13.408], [-7.769, -1.092, -13.4], [-3.916, 2.216, -13.448], [-8.705, 3.892, -13.369], [-4.812, -0.49, -12.851], [-1.123, 2.807, -12.782], [-5.844, 4.388, -12.776], [-1.98, 7.77, -12.494], [-5.817, -3.3, -12.546], [-1.984, 0.053, -12.222], [-6.778, 1.668, -12.225], [-2.997, 4.987, -12.255], [-5.445, 5.971, -11.004], [-7.629, -4.887, -11.028], [-6.184, -0.958, -10.982], [-8.315, -2.434, -10.888], [-9.155, 2.726, -10.721], [-4.263, 0.7, -10.724], [-4.924, 3.207, -10.751], [-3.651, 7.386, -10.71], [-2.576, 2.554, -10.688], [-8.51, -0.119, -10.65], [-7.293, 4.455, -10.062], [-6.268, -3.04, -9.968], [-3.921, 0.042, -8.387], [-3.82, 6.757, -8.388], [-9.615, 3.217, -8.383], [-1.93, 3.233, -8.385], [-7.803, -0.01, -8.338], [-5.588, 3.287, -8.291], [-5.745, -3.404, -7.822], [-1.931, 1.048, -7.514], [-3.754, 4.49, -7.509], [-7.769, -2.244, -7.452], [-5.821, 1.082, -7.494], [-3.799, -2.163, -7.485], [-1.937, 7.756, -7.404], [-7.67, 4.274, -7.41], [-7.693, -2.221, -5.104], [-1.923, 7.773, -5.104], [-5.77, 1.11, -5.104], [-7.693, 4.442, -5.104], [-1.923, 1.11, -5.104], [-3.846, 4.442, -5.104], [-3.846, -2.221, -5.104], [-5.77, -1.11, -4.318], [-7.693, 2.221, -4.318], [-3.846, 2.221, -4.318], [-5.77, 5.552, -4.318], [-7.693, -4.442, -4.318], [-1.923, 5.552, -4.318], [-1.923, -1.11, -4.318], [-5.77, -1.11, -1.963], [-7.693, 2.221, -1.963], [-3.846, 2.221, -1.963], [-5.77, 5.552, -1.963], [-7.693, -4.442, -1.963], [-1.923, 5.552, -1.963], [-1.923, -1.11, -1.963], [-3.846, 0.0, -1.178], [-5.77, 3.331, -1.178], [-1.923, 3.331, -1.178], [-3.846, 6.662, -1.178], [-5.77, -3.331, -1.178], [-7.693, 0.0, -1.178], [-1.923, 9.993, -1.178], [-3.846, 0.0, 1.178], [-5.77, 3.331, 1.178], [-1.923, 3.331, 1.178], [-3.846, 6.662, 1.178], [-5.77, -3.331, 1.178], [-7.693, 0.0, 1.178], [-1.923, 9.993, 1.178], [-1.923, 1.11, 1.963], [-3.846, 4.442, 1.963], [-7.693, -2.221, 1.963], [-1.923, 7.773, 1.963], [-3.846, -2.221, 1.963], [-5.77, 1.11, 1.963], [-7.693, 4.442, 1.963], [-1.923, 1.11, 4.318], [-3.846, 4.442, 4.318], [-7.693, -2.221, 4.318], [-1.923, 7.773, 4.318], [-3.846, -2.221, 4.318], [-5.77, 1.11, 4.318], [-7.693, 4.442, 4.318], [-7.693, -4.442, 5.104], [-1.923, 5.552, 5.104], [-5.77, -1.11, 5.104], [-7.693, 2.221, 5.104], [-1.923, -1.11, 5.104], [-3.846, 2.221, 5.104], [-5.77, 5.552, 5.104], [-1.995, 5.402, 7.41], [-5.616, -1.136, 7.414], [-5.757, 5.549, 7.463], [-1.927, -1.186, 7.477], [-7.622, -4.442, 7.49], [-3.913, 2.266, 7.493], [-7.756, 2.282, 7.465], [-7.688, -0.076, 7.832], [-0.12, 0.018, 8.31], [-1.901, 3.14, 8.327], [-3.71, 0.092, 8.33], [-5.857, 3.37, 8.408], [-3.846, 6.579, 8.438], [-5.695, -3.312, 8.442], [-7.793, 0.804, 9.915], [-1.745, 5.344, 10.07], [-5.713, -0.877, 10.071], [-0.793, 0.006, 10.655], [-6.174, 4.224, 10.701], [-4.351, 5.851, 10.788], [-3.605, 0.685, 10.763], [-4.776, -3.371, 10.783], [-1.457, 2.72, 10.756], [-2.32, 7.67, 10.974], [-5.748, 1.598, 10.991], [-7.328, -2.571, 11.016], [-8.183, 2.718, 11.03], [-2.923, -1.668, 12.258], [-3.826, 3.401, 12.243], [-6.72, -4.958, 12.334], [-7.686, 0.031, 12.506], [-1.964, 1.112, 12.538], [-2.91, 6.176, 12.755], [-5.746, -2.26, 12.784], [-6.623, 2.868, 12.819], [-4.802, 0.543, 13.41], [-0.999, 3.919, 13.429], [-5.751, 5.567, 13.477], [-1.911, 8.939, 13.452], [-2.396, -0.259, 14.948], [-0.451, 1.417, 14.984], [-2.881, 2.24, 14.94], [-3.358, 4.716, 15.008], [-4.286, -1.92, 15.009], [-3.852, 7.271, 15.026], [-6.262, -3.606, 15.044], [-1.407, 6.411, 15.047], [-5.229, 3.08, 15.044], [-6.73, -1.065, 15.05], [-7.703, 3.931, 15.066], [-7.198, 1.395, 15.07], [-4.779, 0.576, 16.689], [-5.757, 5.579, 16.703], [-0.961, 3.904, 16.692], [-1.924, 8.912, 16.688], [-6.723, 2.802, 17.264], [-5.757, -2.188, 17.257], [-2.874, 6.139, 17.242], [-1.903, 1.139, 17.204], [-3.833, 3.352, 17.767], [-2.874, -1.63, 17.765], [-7.679, 0.024, 17.798], [-6.716, -4.962, 17.784], [-5.725, 1.663, 19.44], [-4.773, -3.319, 19.454], [-1.882, 4.995, 19.433], [-0.928, 0.014, 19.428], [-3.381, 0.858, 19.433], [-4.35, 5.862, 19.431], [-7.228, -2.472, 19.457], [-8.198, 2.524, 19.444], [-5.265, -0.775, 19.456], [-6.224, 4.228, 19.442], [-1.418, 2.556, 19.425], [-2.38, 7.558, 19.441], [-3.829, 3.354, 21.075], [-2.872, -1.628, 21.114], [-7.676, 0.027, 21.115], [-6.717, -4.966, 21.107], [-6.714, 2.807, 21.628], [-5.748, -2.19, 21.683], [-2.875, 6.136, 21.622], [-1.91, 1.138, 21.628], [-4.794, 0.559, 22.203], [-5.767, 5.591, 22.193], [-0.926, 3.912, 22.183], [-1.915, 8.909, 22.179]]}}], "notes_on_the_results": {"notes": ["at electron barriers under 0.11 eV the Fermi level is inside r²SCAN's own conduction band, whose electrons may hold the barrier up", "in 1 of its 2 cells the two crystals have mixed, so the interface isn't abrupt: the barrier there is that of the mixed layer found, and not of the contact's own crystal and face, and the interface energy includes the heat of that reaction, as far as this thin cell and short search let it go", "the search could add or remove atoms at the chemical potentials given, as if from a reservoir, and the interface energy includes what that gained; had the two crystals been their only source, with pure elements left over, the same cells would give 0.58 J/m², or less if those elements reacted in turn"]}, "run_times": ["structure search with the learned potential PET-MAD, 2 runs (179 to 193 atoms): 1,269 to 1,314 s each on 16 vCPUs (AMD EPYC).", "r²SCAN relaxation in our DFT code, 2 runs (179 to 193 atoms): 470 to 504 s each on 16 vCPUs (Intel Xeon).", "r²SCAN single point in our DFT code (179 atoms): 1,118 s on 16 vCPUs (AMD EPYC).", "r²SCAN single point in our DFT code (193 atoms): 150 s on 60 vCPUs (AMD EPYC)."]}